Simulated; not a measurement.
{"formula": "C8H6O6Pb", "space_group": "P-1", "property": "effective masses", "method": {"name": "r²SCAN+rVV10 without spin–orbit coupling or phonons, as the bare bands' conductivity masses, averaged over each edge's carriers at 300 K", "program": "The DFT code and BoltzTraP2 26.3.1"}, "notes": ["A carrier's mass is the harmonic mean over directions.", "The distance to the next band is the least at one k-point, among the states within 0.1 eV of the edge.", "Spin–orbit coupling on its heavy atoms can change the masses markedly.", "Values are capped at 50 mₑ. A heavier mass is only rough, and the interpolation's noise can make it far too light.", "Coordinates of k are in the reciprocal axes of the conventional cell.", "The remaining notes are on the crystal's structure and ground state.", "The gap in r²SCAN+rVV10 is typically 20 to 30% too narrow, by our tests."], "caution": "Some of these results are doubtful; see the notes after them.", "values": {"electron_mass_mₑ": 4.1, "electron_masses_by_direction_mₑ": {"at 21° from the normal to the bc plane": 2.6, "at 23° from [110]": 4.3, "at 4° from c": 8.6}, "electron_mass_within_layers_mₑ": 5.5, "electron_density_of_states_mass_mₑ": 5.9, "effective_density_of_conduction_states_at_300_K_per_cm3": 3.6e+20, "conduction_bottom_at": "near k = (0.51, 0.16, 0.34)", "distance_to_the_next_conduction_band_eV": 0.34, "hole_mass_mₑ": 9.9, "hole_masses_by_direction_mₑ": {"at 8° from [110]": 4.9, "at 6° from c": 12, "at 6° from [1−10]": "over 50"}, "hole_mass_within_layers_mₑ": 10, "hole_density_of_states_mass_mₑ": 10, "effective_density_of_valence_states_at_300_K_per_cm3": 8.1e+20, "valence_top_at": "zone-boundary point k = (0, 0.5, 0.5)", "distance_to_the_next_valence_band_eV": 0.27}, "structure": {"cell": {"a": 6.567, "b": 7.854, "c": 8.141, "alpha": 79.14, "beta": 82.37, "gamma": 85.77}, "sites": [["Pb", "2i", 0.0583, 0.0881, 0.2128], ["H", "2i", 0.1621, 0.5801, 0.6995], ["H", "2i", 0.2514, 0.5712, 0.9398], ["H", "2i", 0.2617, 0.7234, 0.0425], ["H", "2i", 0.3545, 0.0674, 0.608], ["H", "2i", 0.3665, 0.4967, 0.1978], ["H", "2i", 0.4684, 0.7807, 0.8095], ["C", "2i", 0.2161, 0.7471, 0.3795], ["C", "2i", 0.2133, 0.2486, 0.8586], ["C", "2i", 0.219, 0.493, 0.6139], ["C", "2i", 0.2505, 0.3164, 0.6742], ["C", "2i", 0.2575, 0.5585, 0.4426], ["C", "2i", 0.3212, 0.2041, 0.563], ["C", "2i", 0.331, 0.4472, 0.3312], ["C", "2i", 0.3637, 0.2707, 0.3918], ["O", "2i", 0.1579, 0.8471, 0.4814], ["O", "2i", 0.1779, 0.0874, 0.9077], ["O", "2i", 0.2162, 0.348, 0.9622], ["O", "2i", 0.2365, 0.802, 0.2202], ["O", "2i", 0.2701, 0.6963, 0.928], ["O", "2i", 0.4337, 0.1587, 0.2851]], "relaxed_in": "r²SCAN+rVV10", "starting_structure": "a measured one from the Crystallography Open Database"}, "ground_state": {"method": "r²SCAN+rVV10", "program": "dft", "energy_above_hull_meV_per_atom": 140, "magnetic_order": "none"}, "notes_on_the_results": {"notes": ["Holes, whose edge lies at the zone-boundary point k = (0, 0.5, 0.5): 4.90 mₑ at 8° from [110], 12.5 at 6° from c and 51 at 6° from [1−10], with a harmonic mean of 9.88. Within the layers the mass runs from 8.57 mₑ at 3° from b to 12.6 at 8° from the normal to the ab plane, with a harmonic mean of 10.2. Their density-of-states mass, with all bands and valleys, is 10.1 mₑ. At the edge's own wavevector, the next band lies 0.42 eV lower. Among the states within 0.1 eV of the edge, that vertical distance falls to about 0.27 eV.", "The remaining notes are on the crystal's structure and ground state.", "Its volume ends 6% smaller than in the measured structure from which it began. The calculation leaves out thermal and zero-point expansion."], "on_the_method": {"known_error": "We have no test on bands as narrow as its electrons' and holes', whose masses depend strongly on the functional, and whose real carriers often hop as small polarons."}}, "run_times": {"this_property": ["r²SCAN+rVV10 single point with band energies, 5 runs (42 atoms, 30 k-points): from 7 s (bands at 2 k-points) to 70 s (bands at 320 k-points) on 16 vCPUs, summing to 2.8 min.", "BoltzTraP2, band interpolation and Boltzmann transport (42 atoms, 5 bands, 328 irreducible k-points): 3 s on 4 vCPUs (Intel Xeon).", "Together these used 44 vCPU-minutes."]}}